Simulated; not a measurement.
{"formula": "CoCl2", "space_group": "R-3m", "property": "the electronic and static permittivities, Born charges and optical vibrations at Γ", "method": {"name": "the dielectric response, starting from the crystal as relaxed in PBE+D3", "program": "our DFT code", "run_in": "PBE+D3", "as_run": ["Our DFT code calculated the response to a field and the vibrations at Γ by perturbation theory in PBE+D3, for the relaxed crystal, in its magnetic order."], "by_quantity": ["birefringence: PBE+D3, of the electrons alone, at long wavelengths; in size", "refractive index: PBE+D3, of the electrons alone, at long wavelengths"], "in_general": "Perturbation theory gives the electronic permittivity and, except in most magnets, the Born charges. Where it can't take the ground state's functional, another stands in. Harmonic vibrations give the ions' part. Against measurements, r²SCAN's electronic permittivity was typically 5% off (HSE06's 2%), at worst 31% high or 66% low, and the top frequency 3%. Across 120 crystals, r²SCAN's static permittivity was typically 4% off below 20, and 21% above. Our DFT code gives the electrons' response and force constants. A repeat uses VASP. Our own scripts take slopes where runs give only forces or Berry phases, impose symmetry and sum rules, find the modes, and apply Gonze and Lee's formulas.", "caveats": ["In our tests r²SCAN's ε∞ was 7% above measurement in GaAs, but 29% in Cu₂O, whose band edge has d states."]}, "notes": ["Our DFT code calculated the response to a field and the vibrations at Γ by perturbation theory in PBE+D3, for the relaxed crystal, in its magnetic order."], "caution": "Some of these results are doubtful; see the notes after them.", "structure": {"cell": {"a": 3.497, "c": 17.219}, "sites": [["Co", "3a", 0, 0, 0], ["Cl", "6c", 0, 0, 0.2559]], "relaxed_in": "PBE+D3", "starting_structure": "a measured one from the Crystallography Open Database"}, "values": {"electronic_permittivity": 7.62, "static_permittivity": 9.4, "refractive_index": 2.761, "birefringence": 1.171, "lowest_optical_vibration_at_Γ_in_cm⁻¹": 158, "highest_vibration_at_Γ_without_the_longitudinal_shift_in_cm⁻¹": 253, "highest_vibration_at_Γ_with_the_longitudinal_shift_in_cm⁻¹": 253}, "notes_on_the_results": {"notes": ["Electronic permittivity ε∞, with the ions held: 9.58 in the plane of a and b and 3.70 along c, with a mean of 7.62. Well below the gap and above the vibrations, the mean gives a refractive index of 2.761, and the birefringence is 1.171, with the lower index for a field along c. In PBE+D3, whose gaps are usually too narrow, the least direct gap is only 0.36 eV, so the index and the figures that follow from it may be too large. In our tests r²SCAN's ε∞ was 7% above measurement in GaAs, but 29% in Cu₂O, whose band edge has d states.", "Born charges in e, as means over directions: Co +1.79 (principal values +1.13, +2.12 and +2.12), Cl −0.90 (principal values −1.06, −1.06 and −0.57).", "Static permittivity, with the ions free and the cell held: 12.0 in the plane of a and b and 4.30 along c, with a mean of 9.42. Of the 1.80 that the ions add to the mean, 1.60 comes from the vibration at 217 cm⁻¹ (kinetic energy 55% Co and 45% Cl) and 0.20 from that at 232 cm⁻¹ (55% Co and 45% Cl). The polar vibrations' mean frequency, weighted by what each adds and taken over inverse squares, is 219 cm⁻¹.", "Optical vibrations at Γ, without the longitudinal shift, in cm⁻¹: 158 (×2), 217* (×2), 232*, 253. Those marked * are infrared-active. The lowest one's kinetic energy is 100% Cl, and the highest one's 100% Cl. With the field that a long polar wave brings, the polar vibrations reach 250 cm⁻¹ at most, so the highest frequency is still the 253 of one that isn't polar."], "on_the_method": {"caveats": ["In PBE+D3, whose gaps are usually too narrow, the least direct gap is only 0.36 eV, so the index and the figures that follow from it may be too large.", "D3's coefficients change steeply with this crystal's size, which may have given it a false cell, energy, modulus or magnetic order."]}}, "run_times": {"this_calculation": ["Our DFT code, PBE+D3 DFPT Γ-point phonons, permittivity and Born charges with their ground state (6 atoms, 432 k-points, 576-point k-mesh for the field's response in a reduced basis, spin-polarised): 7.5 min on 16 vCPUs (AMD EPYC)."]}}